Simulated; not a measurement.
{"formula": "Ti3MnIr4", "space_group": "P4/mmm", "property": "Mössbauer parameters", "of": {"nucleus": "193Ir"}, "method": {"name": "r²SCAN", "program": "dft", "known_error": "These runs use the DFT code's usual PAW data, as the ground state did."}, "notes": ["The hyperfine field rests on the calculated magnetic order, leaves out its orbital and dipolar parts, which can be as large, and isn't given as a value. It has hardly been tested at this nucleus, and may be several times off.", "Spin–orbit coupling is left out, which can move the gradients at and beside Ir. In our tests it moved some heavy elements' by next to nothing, and Bi's in Bi₂Se₃ by over half.", "The gradients are those of the magnetic state, whose order, uneven filling of the orbitals or slight distortion can give a site a gradient or an asymmetry that the structure's symmetry forbids.", "Where the asymmetry is near 1, the signs and Vzz's axis say little.", "The remaining notes are on the crystal's structure and ground state.", "r²SCAN can give a metal moments that are too large, or that the real one lacks, and can choose the wrong order."], "caution": "The crystal's structure or ground state is in some doubt; see the notes after the results.", "structure": {"cell": {"a": 4.44, "c": 5.987}, "sites": [["Ti", "1a", 0, 0, 0], ["Ti", "1b", 0, 0, 0.5], ["Ti", "1c", 0.5, 0.5, 0], ["Mn", "1d", 0.5, 0.5, 0.5], ["Ir", "4i", 0, 0.5, 0.2469]], "relaxed_in": "r²SCAN", "starting_structure": "a calculated one from the Alexandria database"}, "values": {"sites": {"Ir": {"isomer_shift_mm_per_s": 1.02, "quadrupole_splitting_mm_per_s": -1.51, "Vzz_1e21_V_per_m2": -8.64, "asymmetry": 0.94, "Vzz_axis": "along c (towards a neighbouring Ir)", "contact_hyperfine_field_T": null}}}, "ground_state": {"method": "r²SCAN", "program": "dft", "energy_above_hull_meV_per_atom": 49, "magnetic_order": "ferromagnetic"}, "notes_on_the_results": {"notes": ["The parameters are for atoms at rest. Velocities are for the γ ray of 73 keV. The splitting has the sign of eQVzz, for the ground level's tabulated quadrupole moment Q of +751 mb (Stone, IAEA, INDC(NDS)-0833, 2021).", "At Ir the calculation gives a contact hyperfine field of +23.0 T, counted as positive along the crystal's net spin moment.", "By Löwdin's projections in the DFT code, Ir's d orbitals hold 8.04 electrons, and dxy + dx²−y² − (dxz + dyz)/2 − dz² is +0.02, with z along the axis of Vzz. These counts move charge from anions to cations, so they compare only between sites with like neighbours, and to about 0.03 electron. A positive imbalance makes Vzz more positive, but uneven p orbitals, which aren't counted, often outweigh it.", "The isomer shift is against Ir metal, from the density at the nucleus by a straight line that is fitted to the measured shifts of 7 sites. So few sites make the known error itself unsure, and five of them are complex ions, which we calculated in salts of our own choice.", "The remaining notes are on the crystal's structure and ground state.", "The crystal's relaxation moved far from the starting structure.", "The crystal's relaxation began in space group Pmma with 16 atoms in the primitive cell, and ended within 0.03 Å of the higher symmetry of space group P4/mmm."]}, "run_times": {"this_property": ["r²SCAN single point with electric field gradients (16 atoms, 800 k-points, spin-polarised): 85 s on 16 vCPUs (Intel Xeon).", "r²SCAN single point with electric field gradients on a coarser k-mesh as a check (16 atoms, 378 k-points, spin-polarised): 3.5 min on 16 vCPUs (Intel Xeon).", "r²SCAN single point (16 atoms, 384 k-points, spin-polarised): 1.9 min on 16 vCPUs (Intel Xeon).", "Together these used 1.8 vCPU-hours."]}}